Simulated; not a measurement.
{"formula": "Fe10Si", "space_group": "C2/m", "property": "surface energy and work function", "of": {"face": "(1 1 2)", "termination": "Fe10Si, with Fe10Si at 2.01 Å beneath it as cut"}, "method": {"name": "r²SCAN on a slab", "program": "dft", "known_error": "In our r²SCAN tests on four faces of Fe and Ni, work functions were 0.25 to 1.0 eV too low, and Fe's mean surface energy matched measurement; other magnets' are untested."}, "notes": ["The slab was started in the crystal's magnetic order, and no other was tried at the face.", "The surface stress is rough: in our test on one face of a metal, it went from 0.8 to 1.9 N/m with the mesh and the thickness.", "The moments are sizes, for each element's outermost atoms, however deep those lie. Each is within a sphere whose radius is about 0.4 of its atom's shortest bond, so a change in that bond at the face changes the value by that alone.", "The cut breaks 57.0 Fe–Fe (2.45 to 2.86 Å) and 12.7 Fe–Si (2.47 to 2.83 Å) bonds per nm², for the two new faces together.", "The slab is bare and stoichiometric. A learned potential (PET-OMat) chose its cut and starting positions, from which r²SCAN relaxed it. A reconstruction may have been missed, and no other thickness was tried.", "The remaining notes are on the crystal's structure and ground state.", "r²SCAN can give a metal moments that are too large, or that the real one lacks, and can choose the wrong order."], "values": {"surface_energy_J_per_m2": 2.46, "work_function_eV": 4.78, "tensile_surface_stress_averaged_over_directions_N_per_m": 1.6, "outer_atoms_move_out_from_slab_middle_A": {"Fe": -0.01, "Si": -0.06}, "moment_within_spheres_of_topmost_atoms_μB": {"Fe": 2.89}, "their_moment_within_spheres_in_the_crystal_μB": {"Fe": 2.66}}, "structure": {"cell": {"a": 11.746, "b": 4.028, "c": 6.206, "beta": 120.16}, "sites": [["Fe", "4i", 0.0908, 0, 0.456], ["Fe", "4i", 0.1811, 0, 0.9074], ["Fe", "4i", 0.2705, 0, 0.3599], ["Fe", "4i", 0.3629, 0, 0.8165], ["Fe", "4i", 0.4556, 0, 0.2696], ["Si", "2a", 0, 0, 0]], "relaxed_in": "r²SCAN", "starting_structure": "a guess, made by putting other elements into another crystal's structure, and relaxing or resizing it with learned potentials", "slab": {"atoms": 66, "thickness_A": 12.1, "surface_cell": {"a": 6.21, "b": 10.17, "gamma": 91.9}}}, "ground_state": {"method": "r²SCAN", "program": "dft", "energy_above_hull_meV_per_atom": 0, "magnetic_order": "ferromagnetic"}, "run_times": {"this_property": ["The learned potential PET-OMat, first guess at the structure, which DFT may not use (11 atoms): 10 s on 4 vCPUs (AMD EPYC).", "The learned potential PET-OMat, screening and relaxations of candidate slabs, 4 runs (at most 96 atoms): from 20 s (1 face) to 2.6 min (18 faces) on 16 vCPUs (AMD EPYC), summing to 4.0 min.", "r²SCAN relaxation in a fixed cell, 3 runs (66 atoms, spin-polarised, cell with vacuum): from 3.3 min (24 k-points, 4 steps) to 3.8 min (24 k-points, 5 steps) on 16 vCPUs (AMD EPYC), summing to 11 min.", "r²SCAN single point, 6 runs (spin-polarised): from 80 s (11 atoms, 1,848 k-points) to 6.3 min (66 atoms, 54 k-points, cell with vacuum) on 16 vCPUs (AMD EPYC), summing to 22 min.", "Together these used 9.9 vCPU-hours.", "These runs were for 3 cuts of its faces together."]}}